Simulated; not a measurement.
{"formula": "Cu2V6O15", "space_group": "P-1", "property": "band gap", "method": {"name": "HSE06, without phonons or spin–orbit coupling", "program": "dft", "known_error": "In our tests HSE06 and r²SCAN disagreed on which magnets are half-metals, as on Co₂MnSi and Co₂FeSi, and we have no test of one spin's gap against measurement."}, "notes": ["HSE06 exaggerates a metal's splitting of the spins, and can make a half-metal of one that really has no such gap, or no moments.", "The calculation keeps the crystal's symmetry, so it could miss a gap that needs orbitals or charges to order, or atoms to pair.", "The remaining notes are on the crystal's structure and ground state.", "r²SCAN binds monovalent Cu in oxides too weakly against divalent Cu and the metal, by about 0.1 eV for each Cu atom in our test against measurement. So it makes Cu₂O unstable against CuO and Cu, though the real one is stable.", "r²SCAN+U can choose the wrong magnetic order, or give one to a crystal that really has none.", "A U can give moments to a compound with one d electron that really has none, as it does the metal SrVO₃, and VO₂, whose ions really pair."], "caution": "The crystal's structure or ground state is in some doubt; see the notes after the results.", "values": {"band_gap_eV": 0.0, "gap_of_one_spin_eV": 1.72, "sizes_of_the_largest_moments_within_atomic_spheres_μB": {"V": 0.55}}, "structure": {"cell": {"a": 3.642, "b": 7.798, "c": 10.055, "alpha": 105.78, "beta": 90.5, "gamma": 103.31}, "sites": [["Cu", "2i", 0.4467, 0.0644, 0.352], ["V", "2i", 0.116, 0.2251, 0.1174], ["V", "2i", 0.2843, 0.5745, 0.4064], ["V", "2i", 0.334, 0.6642, 0.0904], ["O", "1a", 0, 0, 0], ["O", "2i", 0.1139, 0.1943, 0.2739], ["O", "2i", 0.1886, 0.3777, 0.9593], ["O", "2i", 0.2433, 0.4837, 0.5722], ["O", "2i", 0.2597, 0.5207, 0.2248], ["O", "2i", 0.3658, 0.7369, 0.9155], ["O", "2i", 0.4009, 0.7991, 0.4659], ["O", "2i", 0.435, 0.8644, 0.2048]], "relaxed_in": "r²SCAN+U (U = 1 eV on V)", "starting_structure": "a calculated one from the Materials Project"}, "ground_state": {"method": "r²SCAN+U", "program": "dft", "energy_above_hull_meV_per_atom": 15, "band_gap_eV": 0.0, "magnetic_order": "ferromagnetic", "kind_of_order_is_decided_in_this_method": false}, "notes_on_the_results": {"notes": ["It is a half-metal in HSE06: the minority spin has a gap of 1.72 eV, with the Fermi level about 0.7 eV above the gap's lower edge.", "In r²SCAN+U it is a half-metal too.", "The remaining notes are on the crystal's structure and ground state.", "The magnetic order is undecided, since the lowest states are too close to rank with confidence.", "The crystal comes out as a metal with its U, which suits insulators: a U favours moments, and an order of charges or orbitals that would open a gap can be missed."]}, "run_times": {"this_property": ["HSE06 single point with band energies, 2 runs (23 atoms, 72 k-points, bands at 9 k-points, spin-polarised): 11 to 12 min each on 32 vCPUs (AMD EPYC).", "PBEsol+U single point, 2 runs (23 atoms, 12 k-points, spin-polarised): 11 to 12 s each on 4 vCPUs (AMD EPYC).", "PBEsol+U search for the lowest filling of the orbitals (23 atoms, 12 k-points, spin-polarised, light settings): 2.3 min on 4 vCPUs (AMD EPYC).", "Together these used 13 vCPU-hours."]}}